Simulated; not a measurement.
{"formula": "LaPaPt2Ge2", "space_group": "P-3m1", "property": "orbital make-up of the electronic states", "method": {"name": "r²SCAN, with Löwdin's projections of the states", "program": "our DFT code", "known_error": "In our tests on 61 crystals, our DFT code and VASP agreed within 0.05 eV on a centre and 1 point on a share nine times in ten, but another choice of orbitals often changes a share by 10 to 60% of itself, and typically moves a centre by 0.1 eV, or by 0.3 for an early metal's d and 0.7 for a metal's p."}, "notes": ["Our DFT code projects the states on free atoms' orbitals, made orthogonal by Löwdin's method, and our own script averages over energy, so counts and shares are approximate.", "A shell's centre is the mean energy of the middle 80% of its filled states, over all its element's atoms, and its marks are the means around their 10% and 90% points. Its count includes its share of the bonds, so a formally empty shell has one too.", "Energies are from the Fermi level, and states are counted down to −12 eV, or −17 for La 5d, Pa 6d, Ge 4s and Ge 4p. A shell may have gaps between its marks, so its centre is a mean and needn't be a level. Weight in a distant band can pull a mark far out, and the centre too.", "In reality the 5f states of Pa are much changed by spin–orbit coupling and by correlation, which are left out, so their figures are only a rough guide.", "Densities of states are of both spins, and are converged to about 5%, except beside narrow peaks and in dips. Those at the Fermi level are averaged over about 0.1 eV, so beside a steep edge they take in its tail.", "The rest of the states lies in shells that aren't named, such as most elements' outer s, or in no orbital, as between the atoms. Most metals' empty p shells aren't projected on, so their neighbours' counts and shares take in part of that weight.", "The d shells of La and Pa are wide enough to take in part of the neighbours' states, so their weight in the filled states and at the Fermi level can be too high.", "The f shell of La is empty in the free atom, so its count is mixed in from other states, and its weight in the filled states and at the Fermi level depends much on the projection.", "These states are calculated without spin–orbit coupling, which would split Pt 5d.", "The remaining notes are on the crystal's structure and ground state.", "Few compounds of Pa have been made, so a missing competing phase is likelier than usual.", "DFT can miss strong correlation in the 5f bands of protactinium, so the real states at the Fermi level may be quite different."], "structure": {"cell": {"a": 4.325, "c": 8.012}, "sites": [["La", "1a", 0, 0, 0], ["Pa", "1b", 0, 0, 0.5], ["Pt", "2d", "1/3", "2/3", 0.2906], ["Ge", "2d", "1/3", "2/3", 0.7514]], "relaxed_in": "r²SCAN", "starting_structure": "a calculated one from the Alexandria database"}, "values": {"filled_shells": {"La 5d": {"electrons_per_atom": 2.0, "centre_eV": -2.51, "lower_mark_eV": -7.5, "upper_mark_eV": -0.4}, "La 4f": {"electrons_per_atom": 0.2, "centre_eV": -1.59, "lower_mark_eV": -5.0, "upper_mark_eV": -0.3}, "Pa 6d": {"electrons_per_atom": 2.9, "centre_eV": -3.4, "lower_mark_eV": -7.8, "upper_mark_eV": -0.5}, "Pa 5f": {"electrons_per_atom": 1.7, "centre_eV": -1.45, "lower_mark_eV": -4.2, "upper_mark_eV": -0.2}, "Pt 5d": {"electrons_per_atom": 8.8, "centre_eV": -3.9, "lower_mark_eV": -5.2, "upper_mark_eV": -2.3}, "Ge 4s": {"electrons_per_atom": 1.3, "centre_eV": -8.79, "lower_mark_eV": -9.8, "upper_mark_eV": -3.3}, "Ge 4p": {"electrons_per_atom": 2.9, "centre_eV": -2.74, "lower_mark_eV": -5.5, "upper_mark_eV": -0.4}}, "states_at_the_fermi_level_per_eV_per_atom": 0.35, "mean_states_per_eV_per_atom_in_ranges_from_the_fermi_level": {"−1.5 to 0 eV": 0.71, "−0.3 to 0 eV": 0.51, "0 to 0.3 eV": 0.99, "0 to 1.5 eV": 1.7}, "shares_at_the_fermi_level_percent": {"Pa 5f": 31, "Pa 6d": 24, "La 5d": 16, "Ge 4p": 13, "Pt 5d": 6, "La 4f": 2, "the rest": 7}, "states_at_the_fermi_level_per_eV_per_atom_of_its_element": {"La 5d": 0.34, "La 4f": 0.034, "Pa 6d": 0.51, "Pa 5f": 0.65, "Pt 5d": 0.065, "Ge 4s": 0.004, "Ge 4p": 0.13}}, "ground_state": {"method": "r²SCAN", "program": "our DFT code", "energy_above_hull_meV_per_atom": 0, "magnetic_order": "none"}, "notes_on_the_results": {"notes": ["Within 1.5 eV of the Fermi level the density of states, per eV and atom and averaged over about 0.1 eV, is highest (3.49) at +0.95 eV. It stays above half of that from +0.68 to +1.23 eV. Within 1.5 eV of the Fermi level it is lowest (0.31) at −0.05 eV."]}, "run_times": {"this_property": ["Our DFT code, r²SCAN single point with density of states (6 atoms, 500 k-points, 2,592-point k-mesh for the density of states): 33 s on 16 vCPUs (Intel Xeon)."]}}